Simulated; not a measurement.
{"formula": "ZrS3", "space_group": "P2_1/m", "property": "the optical frequencies, with the atoms that move in each", "method": {"name": "lattice dynamics at Γ, starting from the crystal as relaxed in vdW-DF-cx", "program": "VASP 6.6.1", "run_in": "vdW-DF-cx", "as_run": ["VASP calculated the vibrations at Γ from displacements in vdW-DF-cx, for the relaxed crystal."], "in_general": "The harmonic frequencies at the zone centre of the primitive cell are calculated in the ground state's own method and magnetic order, for a metal or an insulator. They leave out the longitudinal shift, anharmonicity and the rest of the zone, so they can't show that a crystal is stable. Against 15 or more crystals' measurements, r²SCAN's and HSE06's highest frequency was typically 2 or 3% off, more if soft. Our DFT code gives the force constants, or VASP the forces on displaced atoms, from which our own scripts take them. The scripts impose the crystal's symmetry and the acoustic sum rule, and find the modes."}, "notes": ["VASP calculated the vibrations at Γ from displacements in vdW-DF-cx, for the relaxed crystal."], "values": {"lowest_optical_vibration_at_Γ_in_cm⁻¹": 79, "highest_vibration_at_Γ_without_the_longitudinal_shift_in_cm⁻¹": 507}, "structure": {"cell": {"a": 5.106, "b": 3.607, "c": 8.951, "beta": 97.32}, "sites": [["Zr", "2e", 0.2153, 0.25, 0.3448], ["S", "2e", 0.0311, 0.25, 0.8295], ["S", "2e", 0.6226, 0.25, 0.8331], ["S", "2e", 0.7372, 0.25, 0.4441]], "relaxed_in": "vdW-DF-cx", "starting_structure": "a calculated one from the Materials Project"}, "notes_on_the_results": {"notes": ["Optical vibrations at Γ in cm⁻¹, each with the element that has the largest share of its kinetic energy: 79 (82% S), 90 (90% S), 95 (53% Zr), 115 (50% S), 138 (100% S), 143 (100% S), 146 (51% Zr), 215 (100% S), 223 (97% S), 241 (100% S), 241 (57% S), 243 (51% Zr), 270 (78% S), 271 (77% S), 276 (75% S), 306 (59% S), 316 (81% S), 326 (88% S), 344 (72% S), 503 (99% S), 507 (98% S). In a polar crystal these are the transverse frequencies.", "Each element's frequency in cm⁻¹, if one of its atoms moved in every primitive cell, all in step, with the other atoms held, as a root mean square over sites and directions: Zr 202 and S 266. That leaves out the forces between an atom and its own copies, the nearest 3.6 Å away, so an atom that moved alone could be far faster. The root mean square of all the frequencies at Γ, with the three acoustic ones as zero, is 252 cm⁻¹."]}, "run_times": {"this_calculation": ["VASP, vdW-DF-cx forces in one displaced cell for Γ phonons, 16 runs (8 atoms, 150 k-points): 72 s to 2.6 min each on 16 vCPUs, summing to 29 min."]}}